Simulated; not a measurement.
{"title": "Electromigration: the electrons' wind on dissolved Sb as it jumps into a vacancy of Rh", "method": "Plane-wave PAW DFT, at 570 eV with a Fermi–Dirac smearing of 0.1 eV and no spin–orbit coupling, in a cell of 64 sites at the cold lattice. r²SCAN relaxed this named jump's ends, from shaken starts, and its path, by a nudged elastic band of five images, and searched its start and top for lower electronic states. Other routes through the crystal weren't searched here. On a spline through that band, and with no further relaxation, 9 images (half of them by symmetry) gave self-consistent Hamiltonians on 5×5×5 k-points, which the program projected on s, p and d orbitals on 2×2×2. The highest energy is that of a parabola through the top three. The wind is from our own script, and not from that program. It sets each Hamiltonian into the infinite crystal, solves for the scattered waves at the Fermi level (broadened by 0.06 eV) to all orders, fills them as a current would with one relaxation time for all, and sums their work on the atom and its yielding neighbours. Between images it interpolates the Hamiltonians by a cubic, and takes more points of that wherever the force peaks. PBEsol, RPBE and LAK take the same path, scaled to each one's own volume of the crystal, and start from the same spin state. This is a jump in the bulk, whereas atoms in a thin line mostly move along its boundaries and faces. LAK's energies aren't given.", "our tests": "From cells of 64 sites to ones of 108 or 125, r²SCAN's K changed by 1 to 11% for the own atoms of Al, Cu and Mo, by 9 µΩ·cm (over half of a value near zero) for Rh's, and by 40% for Ni in NiAl. From about 100 sites to twice as many, it changed by 7% for that jump and by 4% for one of Al in CuAl2. Twice as many images changed it by 2% or less for Mn in Cu and Nb in Al3Nb, by 3 and 12 µΩ·cm (17% and nearly all, of values near zero) for Ir in IrAl and Rh in RhSi, and by 6 to 48% for Co in Cu, Rh, Ir, W and Co2Si, whose electronic state seems to switch on the way. A band of 11 images changed it by at most 5% in five crooked jumps, and twice the broadening raised Mo's by 11%. On unrelaxed jumps in PBEsol, a rough second route through the program's own linear response gave the force at the top within about 15% in Cu and Al and 35% in Mo. The single relaxation time is untested, and matters most where electrons and holes nearly cancel.", "lab check": "This method missed its lab check. Against 14 firmly measured effective charges times resistivities, nearly all in noble or simple metals, the main method had the wrong sign in 1 (sodium, whose cold cell distorted), and erred by a factor of 1.7 on average, with a wrong sign counted as tenfold. Against 14 less certain ones it had the wrong sign in 4, and the factor was 3.3. In transition metals its sign was wrong in 3 of 4. Most measurements include the direct force, and laboratories differ severalfold. We found none for Ru, Mo, Rh, Ir, W or a compound.", "host": {"formula": "Rh", "structure": "fcc", "space group": "Fm-3m (225)", "a, b and c in r²SCAN, Å": [3.802, 3.802, 3.802]}, "jump": {"sites": "from the Rh site to another", "length, Å": 2.69, "in units of a, b and c": [0.0, 0.5, 0.5]}, "result": {"about": "K is the current's work over the whole jump, divided by the jump's length, the charge e and the current density. It's negative where the atom is pushed along the electrons' flow, towards the anode, and K over the metal's resistivity is the wind's part of this jump's effective charge Z*. The field's direct force isn't in it. An element's measured Z* combines all the jumps that carry it through the crystal, and a solute's also has the flow of vacancies around it.", "the wind's coefficient K, in µΩ·cm, for a current along the jump": {"r²SCAN": 84, "PBEsol": 85, "RPBE": 84, "LAK": 80}, "K with the Fermi level 0.05 eV lower and higher, in r²SCAN": [87, 81], "direction": "As calculated, with the current along the jump, the wind pushes it against the electrons' flow in each method, and their range is 6% of their mean. K's real sign may be the opposite, since this method often had the wrong sign against the few, uncertain measurements in transition metals.", "the size of its mean force at 10 MA/cm², in r²SCAN, eV/µm": 0.084, "the highest energy over the start, with no current, eV": {"r²SCAN": 0.88, "PBEsol": 0.87, "RPBE": 0.76}, "rates": {"about": "The common logarithm of (kT/h) exp(−E/kT), per second, for this jump once the vacancy is there, with the highest energy as E. The prefactor is assumed, so it may be a power of ten or two off. In our tests, larger cells changed such barriers by up to 7%, or by up to about 2.5 powers of ten at 105 °C.", "105 °C": {"r²SCAN": 1.2, "PBEsol": 1.3, "RPBE": 2.8}, "400 °C": {"r²SCAN": 6.6, "PBEsol": 6.6, "RPBE": 7.5}}}, "along the path, in r²SCAN": {"the atom's progress along the jump at each image, Å": [0.13, 0.4, 0.71, 1.03, 1.34, 1.66, 1.98, 2.29, 2.56], "energy at each image, eV": [0.0, 0.14, 0.45, 0.75, 0.88, 0.75, 0.45, 0.14, 0.0], "K in each stretch between images, µΩ·cm": [171, 121, 62, 29, 29, 62, 121, 170], "its nearest atoms in r²SCAN, Å": {"at the start": ["4 Rh at 2.67", "2 Rh at 2.73", "2 Rh at 2.78", "2 Rh at 2.79", "1 Rh at 2.82"], "at the top": ["4 Rh at 2.49", "4 Rh at 2.98"]}, "the whole defect's resistivity, µΩ·cm per at.%": {"by our script, with Ziman's formula, along the jump": {"at the start": 5.09, "at the middle image": 5.3}, "at the start, as a mean over directions": {"by that formula": 5.88, "by the program's own solver, in r²SCAN": 5.82}}}, "series": ["The electrons' wind on dissolved Sb in conductors for wiring", "The electrons' wind on atoms that jump 2.69 Å into a vacancy of Rh"], "structures, in r²SCAN": {"crystal": {"primitive vectors, Å": [[0.0, 1.9011, 1.9011], [1.9011, 0.0, 1.9011], [1.9011, 1.9011, 0.0]], "atoms, Å": ["Rh 0 0 0"], "supercell, in primitive vectors": [[4, 0, 0], [0, 4, 0], [0, 0, 4]]}, "the jump's two sites, Å": [[0.0, 0.0, 0.0], [0.0, 1.9011, 1.9011]], "the atom and its nearest at the start, from its first site": ["Sb 0 0.091 0.091", "Rh 1.939 0.005 1.932", "Rh 1.939 1.932 0.005", "Rh -1.939 0.006 1.932", "Rh -1.938 1.932 0.006", "Rh 0 -1.92 1.937", "Rh 0 1.938 -1.919", "Rh -1.923 0.004 -1.92", "Rh 1.924 0.004 -1.92", "Rh -1.924 -1.921 0.004", "Rh 1.924 -1.922 0.003", "Rh 0 -1.901 -1.899", "Rh 0 0.014 3.792", "Rh 0 3.793 0.013", "Rh 3.804 0.001 0.001", "Rh -3.805 0.001 0.001", "Rh 0 -3.798 -0.001", "Rh 0 -0.001 -3.797"], "the atom and its nearest at the top, from its first site": ["Sb 0 0.951 0.951", "Rh 2.056 1.947 -0.046", "Rh 2.056 -0.046 1.947", "Rh -2.056 -0.046 1.947", "Rh -2.055 1.948 -0.046", "Rh 0 -1.879 1.888", "Rh 0 0.013 3.78", "Rh 0 3.78 0.014", "Rh 0 1.888 -1.879", "Rh 1.89 1.905 3.775", "Rh -1.89 -1.875 -0.004", "Rh -1.89 -0.004 -1.874", "Rh 1.89 3.776 1.905", "Rh -1.89 1.905 3.776", "Rh 1.89 -0.004 -1.875", "Rh -1.891 3.777 1.905", "Rh 1.891 -1.876 -0.004", "Rh 0 3.773 3.772", "Rh 0 -1.872 -1.871"]}, "run_times": ["r²SCAN relaxation of the perfect crystal (1 atoms): 4 s on 8 vCPUs (AMD EPYC).", "r²SCAN relaxations and nudged elastic band in the DFT code (63 atoms): 4,579 s on 16 vCPUs (Intel Xeon).", "r²SCAN single points along a jump, with their models in local orbitals, in the DFT code (63 atoms): 758 s on 16 vCPUs (AMD EPYC 9R45).", "PBEsol stresses of the perfect crystal, for its volume, in the DFT code (1 atoms): 6 s on 8 vCPUs (AMD EPYC).", "PBEsol single points along a jump, with their models in local orbitals, in the DFT code (63 atoms): 842 s on 16 vCPUs (Intel Xeon).", "RPBE stresses of the perfect crystal, for its volume, in the DFT code (1 atoms): 6 s on 8 vCPUs (AMD EPYC).", "RPBE single points along a jump, with their models in local orbitals, in the DFT code (63 atoms): 959 s on 16 vCPUs (Intel Xeon 6975P-C).", "LAK stresses of the perfect crystal, for its volume, in the DFT code (1 atoms): 7 s on 8 vCPUs (AMD EPYC).", "LAK single points along a jump, with their models in local orbitals, in the DFT code (63 atoms): 816 s on 16 vCPUs (AMD EPYC).", "r²SCAN residual resistivity in the DFT code (63 atoms): 335 s on 16 vCPUs (Intel Xeon)."]}